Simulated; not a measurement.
{"reaction": "[Zr(SiH3)4]2 → 2 Zr(SiH3)4", "what": "Splitting the dimer of tetrakis(silyl)zirconium, in the gas", "ligands": {"SiH3": "silyl"}, "about": "Each species is calculated as one uncharged molecule in vacuum, in its lowest form found, whatever its form in a real solid, liquid or vapour. Molecules are chosen to fill series, and some have never been made.", "series": ["Splitting the dimer of M(SiH3)4, in the gas", "Splitting the dimer of ZrZ4, in the gas"], "method": {"program": "The DFT code, in Gaussian basis sets, with all electrons and scalar relativity (X2C).", "structures": "Shapes, conformers and spins were searched with the learned potential OrbMol-v2. The lowest few of each spin were then relaxed in PBE0-D3(BJ), which also gave the harmonic vibrations. That used x2c-TZVPPall on C and H, and the energies' basis on other atoms.", "energies": "Single points on those structures, each with a search for lower electronic states, in x2c-TZVPPall (quadruple zeta from K on) with added diffuse functions, and with no counterpoise correction. Open shells are unrestricted, and so is a singlet where that lowers it. Each species has the spin that is lowest in ωB97M-V, which is the main method. ωB97M(2) is a double hybrid.", "CCSD(T)": "On restricted Hartree–Fock orbitals, in x2c-TZVPPall, plus MP2's change on going to x2c-QZVPPall with added diffuse functions. Hf to Hg instead have cc-pwCVTZ-PP and cc-pwCVQZ-PP, with core potentials. The valence is correlated, with any shells just under it, and the rest is frozen. It isn't extrapolated to a complete basis.", "thermal_terms": "An ideal gas at 1 bar, of rigid rotors with PBE0-D3(BJ)'s unscaled harmonic vibrations. The entropy of modes under about 100 cm⁻¹ is damped by Grimme's formula. Only one conformer counts, so entropies and free energies of floppy molecules are rough. All the methods share these terms, and the spin–orbit shift.", "charges_and_bond_orders": "Intrinsic charges and spin populations come from the DFT code's own form of intrinsic atomic orbitals, and bond orders are Wiberg–Mayer indices in similar orbitals.", "spin_orbit_coupling": "Its shift is that of self-consistent two-component PBE0, in a triple-zeta basis with spin–orbit core potentials on heavy atoms. A light degenerate radical has its first-order lowering instead, and a free F, Cl or Br atom has its hydride's shift plus that lowering (an atom's from the DFT code's built-in PBE atom)."}, "check_against_measurements": "This reaction counts as unchecked, as the check had too few cases like it. On 20 measured enthalpies of splitting dimers (halides of Li, Na, K, Al, Ga, In, Sn and Fe, and Al2Me6), ωB97M-V is off by a mean of 5 kJ/mol (3.1%), and passes the marks that were set beforehand.", "check_of_the_search": "Of 139 random reactions that were searched again, with 2.5 times the effort and other random starts, 0 of 263 species and 2 of 32 saddles came out over 4 kJ/mol lower. The largest fall in a barrier was 41 kJ/mol (13%). The reaction enthalpies moved by a mean of 0.1 kJ/mol (0.04%). That leaves out 1 whose repeat hadn't ended.", "doubts": ["Some of these results are doubtful; see the notes after them."], "products_less_reactants": {"enthalpy_at_298_K_kJ_per_mol": {"ωB97M-V": 429.1, "PBE0-D3(BJ)": 482.3, "r²SCAN-D4": 434.3, "ωB97M(2)": 483.9, "CCSD(T)": 460.2}, "agreement": "The 5 values agree on its sign. They span 55 kJ/mol, or 13% of ωB97M-V's.", "its_parts_kJ_per_mol": {"ωB97M-V electronic energy": 440.9, "spin–orbit shift": -0.3, "PBE0-D3(BJ) zero-point energy": -33.3, "heating to 298 K": 21.9}, "PBE0-D3(BJ)_entropy_at_298_K_J_per_mol_K": 341, "ωB97M-V_Gibbs_energy_at_1_bar_kJ_per_mol": {"298 K": 327, "500 K": 268, "700 K": 211}, "D3(BJ)_dispersion's_part_of_PBE0's_value_kJ_per_mol": 79.5}, "ceilings_on_the_rate": {"method": "A rough ceiling, as no path was searched: the equilibrium constant, times the rate at which the two products would rejoin if every collision of hard spheres 5 Å across did so, and at most kT/h. A barrier to rejoining, a change of spin or the need to line up makes the real rate lower, perhaps by powers of ten. It's the forward rate alone, in the high-pressure limit, so a small molecule at a reactor's pressure can be far slower, and a surface far faster. The rates aren't checked against measurements, and an error of 10 kJ/mol changes one 8-fold at 300 °C. The methods share their entropies, whose error can be tenfold too, and isn't in the spread.", "200 °C": {"log10_of_the_rate_per_s": {"ωB97M-V": -21.2, "PBE0-D3(BJ)": -27.0, "r²SCAN-D4": -21.7, "ωB97M(2)": -27.2, "CCSD(T)": -24.6}, "spread_across_methods_in_powers_of_ten": 6.0, "in_ωB97M-V": {"set_by": "the products' parting", "ΔH_kJ_per_mol": 433, "log10_of_the_prefactor_of_exp(−ΔH/RT)_per_s": 26.6}}, "300 °C": {"log10_of_the_rate_per_s": {"ωB97M-V": -13.3, "PBE0-D3(BJ)": -18.1, "r²SCAN-D4": -13.7, "ωB97M(2)": -18.3, "CCSD(T)": -16.1}, "spread_across_methods_in_powers_of_ten": 5.0, "in_ωB97M-V": {"set_by": "the products' parting", "ΔH_kJ_per_mol": 433, "log10_of_the_prefactor_of_exp(−ΔH/RT)_per_s": 26.2}}, "400 °C": {"log10_of_the_rate_per_s": {"ωB97M-V": -7.8, "PBE0-D3(BJ)": -11.9, "r²SCAN-D4": -8.2, "ωB97M(2)": -12.0, "CCSD(T)": -10.2}, "spread_across_methods_in_powers_of_ten": 4.3, "in_ωB97M-V": {"set_by": "the products' parting", "ΔH_kJ_per_mol": 433, "log10_of_the_prefactor_of_exp(−ΔH/RT)_per_s": 25.8}}}, "species": [{"species": "[Zr(SiH3)4]2", "name": "tetrakis(silyl)zirconium dimer", "formula": "H24Si8Zr2", "spin": "singlet", "starts_relaxed": {"by the learned potential": 56, "by DFT, until clearly higher": 3}, "in_PBE0-D3(BJ)": {"bonds_to_the_centre": [{"ligand": "SiH3", "count": 1, "distances_Å": {"Zr–Si": 2.779}, "bond_order": 0.61, "relaxed_force_constant_N_per_m": 86, "ligand's_intrinsic_charge_e": -0.26}, {"ligand": "SiH3", "count": 1, "distances_Å": {"Zr–Si": 2.66}, "bond_order": 0.62, "relaxed_force_constant_N_per_m": 84, "ligand's_intrinsic_charge_e": -0.08}, {"ligand": "SiH3", "count": 1, "distances_Å": {"Zr–Si": 2.885}, "bond_order": 0.49, "relaxed_force_constant_N_per_m": 48, "ligand's_intrinsic_charge_e": -0.12}, {"ligand": "SiH3", "count": 1, "distances_Å": {"Zr–Si": 2.618}, "bond_order": 0.66, "relaxed_force_constant_N_per_m": 116, "ligand's_intrinsic_charge_e": 0.01}, {"ligand": "SiH3", "count": 1, "binds": "bridging", "distances_Å": {"Zr–Si": [2.509, 2.586]}, "sum_of_those_bonds'_orders": 1.05, "ligand's_intrinsic_charge_e": -0.06}, {"ligand": "SiH3", "count": 1, "binds": "bridging", "distances_Å": {"Zr–Si": [2.725, 2.774]}, "sum_of_those_bonds'_orders": 0.92, "ligand's_intrinsic_charge_e": -0.1}, {"ligand": "SiH3", "count": 1, "distances_Å": {"Zr–Si": 2.808}, "bond_order": 0.61, "relaxed_force_constant_N_per_m": 76, "ligand's_intrinsic_charge_e": -0.22}, {"ligand": "SiH3", "count": 1, "binds": "bridging", "distances_Å": {"Zr–Si": [2.553, 2.696]}, "sum_of_those_bonds'_orders": 1.06, "ligand's_intrinsic_charge_e": -0.13}], "angles_degrees": {"Si–Zr–Si": [58, 63, 69, 71, 81, 83, 84, 99, 111, 130, 138, 145, 153]}, "distance_between_the_centres_Å": 2.995, "bond_order_between_the_centres": 0.77, "centre's_charge_e": {"intrinsic": 0.51, "Bader": 1.54}, "dipole_moment_D": 3.65, "highest_filled_level_eV": -6.11, "orbital_gap_eV": 3.08, "zero_point_energy_kJ_per_mol": 516.2, "entropy_at_298_K_J_per_mol_K": 690, "strongest_harmonic_infrared_bands_[cm⁻¹,km/mol]": [[837, 825], [865, 465], [920, 224], [1572, 475], [2209, 361]], "atoms_Å": "Zr 0.000 0.000 0.000; Si 0.196 0.403 2.742; H -0.871 1.305 3.280; H 0.301 -0.726 3.711; H 1.477 1.176 2.874; Si -2.818 -0.465 -3.793; H -3.073 0.480 -4.911; H -4.103 -1.096 -3.401; H -1.958 -1.609 -4.416; Si 1.374 -2.198 1.267; H 2.024 -3.247 0.410; H 2.509 -1.427 1.849; H 0.695 -2.937 2.363; Si -2.105 -1.033 1.165; H -2.401 -1.008 2.621; H -2.045 0.417 0.560; H -3.325 -1.599 0.510; Zr -0.513 -1.206 -2.693; Si -0.562 -2.469 -0.525; H -0.833 -3.785 0.101; H 0.247 -2.938 -1.877; H -1.773 -2.431 -1.676; Si 1.974 -0.420 -1.903; H 2.658 0.732 -2.549; H 2.012 0.147 -0.386; H 2.951 -1.521 -1.707; Si 1.532 -1.346 -4.613; H 1.246 -2.700 -5.191; H 1.284 -0.356 -5.702; H 3.004 -1.322 -4.370; Si -1.197 1.183 -2.107; H -2.154 2.289 -2.333; H -0.205 1.921 -1.047; H -0.348 0.954 -3.389"}}, {"species": "Zr(SiH3)4", "name": "tetrakis(silyl)zirconium", "formula": "H12Si4Zr", "spin": "singlet", "starts_relaxed": {"by the learned potential": 16, "by DFT, until clearly higher": 1}, "in_PBE0-D3(BJ)": {"bonds_to_the_centre": [{"ligand": "SiH3", "count": 4, "distances_Å": {"Zr–Si": 2.742}, "bond_order": 0.94, "relaxed_force_constant_N_per_m": 108, "ligand's_intrinsic_charge_e": -0.26}], "angles_degrees": {"Si–Zr–Si": [109, 110]}, "centre's_charge_e": {"intrinsic": 1.03, "Bader": 1.62}, "dipole_moment_D": 0.05, "highest_filled_level_eV": -7.31, "orbital_gap_eV": 4.09, "zero_point_energy_kJ_per_mol": 241.5, "entropy_at_298_K_J_per_mol_K": 516, "strongest_harmonic_infrared_bands_[cm⁻¹,km/mol]": [[269, 130], [808, 1236], [922, 219], [2158, 176], [2174, 557]], "atoms_Å": "Zr 0.000 0.000 0.000; Si -0.626 -2.605 0.581; H 0.412 -3.553 0.070; H -1.929 -3.008 -0.031; H -0.743 -2.833 2.054; Si -1.219 1.665 1.806; H -1.718 2.914 1.154; H -0.288 2.082 2.899; H -2.395 1.009 2.456; Si 2.721 0.317 0.100; H 3.348 0.135 -1.245; H 3.358 -0.675 1.019; H 3.109 1.677 0.586; Si -0.886 0.574 -2.530; H -0.799 -0.620 -3.427; H -0.081 1.661 -3.166; H -2.312 1.023 -2.533"}}], "notes_on_the_results": {"doubts": ["ωB97M-V's reaction energy is 31 kJ/mol below CCSD(T)'s 472 (both electronic), so the main value is unsure.", "In PBE0-D3(BJ), [Zr(SiH3)4]2 has a rearranged form, with 2 Si–Si bonds formed, that is about 87 kJ/mol lower. The values are for the intact form."], "remarks": ["The dimer is bridged by 3 SiH3."]}, "run_times": ["search over shapes, conformers and spins, with the learned potential OrbMol-v2, 2 runs (17 to 34 atoms): 36 to 339 s each on 4 vCPUs (AMD EPYC).", "PBE0-D3(BJ) relaxations and vibrations, in the DFT code (34 atoms): 2,637 s on 16 vCPUs (AMD EPYC).", "single points in four functionals, with PBE0's charges and bond orders, in the DFT code (34 atoms): 472 s on 16 vCPUs (AMD EPYC).", "PBE0-D3(BJ) relaxations and vibrations, in the DFT code (17 atoms): 1,093 s on 8 vCPUs (Intel Xeon).", "single points in four functionals, with PBE0's charges and bond orders, in the DFT code (17 atoms): 243 s on 8 vCPUs (AMD EPYC).", "PBE0 single points without and with spin–orbit coupling, in the DFT code (34 atoms): 41 s on 16 vCPUs (AMD EPYC).", "CCSD(T) in a triple-zeta basis, and MP2 in a quadruple-zeta one, in the DFT code (34 atoms): 121 s on one H200.", "PBE0 single points without and with spin–orbit coupling, in the DFT code (17 atoms): 29 s on 8 vCPUs (AMD EPYC).", "CCSD(T) in a triple-zeta basis, and MP2 in a quadruple-zeta one, in the DFT code (17 atoms): 201 s on 16 vCPUs (AMD EPYC)."]}